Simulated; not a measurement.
{"formula": "MgAs2Se4", "space_group": "C2/m", "property": "effective masses", "method": {"name": "r²SCAN without spin–orbit coupling or phonons, as the bare bands' conductivity masses, averaged over each edge's carriers at 300 K", "program": "The DFT code and BoltzTraP2 26.3.1", "known_error": "In our tests against HSE06 with spin–orbit coupling, r²SCAN's mean masses were 8% off for the electrons of 12 semiconductors and 13% off for the holes of nine, which were mostly too light."}, "notes": ["A carrier's mass is the harmonic mean over directions.", "The distance to the next band is the least at one k-point, among the states within 0.1 eV of the edge.", "Coordinates of k are in the reciprocal axes of the conventional cell."], "values": {"electron_mass_mₑ": 0.19, "electron_masses_by_direction_mₑ": {"along c": 0.13, "along b": 0.14, "normal to the bc plane": 0.73}, "electron_density_of_states_mass_mₑ": 0.23, "effective_density_of_conduction_states_at_300_K_per_cm3": 2.7e+18, "conduction_bottom_at": "zone-boundary point k = (1, 0, 0)", "distance_to_the_next_conduction_band_eV": 0.59, "hole_mass_mₑ": 0.69, "hole_masses_by_direction_mₑ": {"at 2° from c": 0.54, "along b": 0.56, "at 2° from the normal to the bc plane": 1.4}, "hole_density_of_states_mass_mₑ": 3.6, "effective_density_of_valence_states_at_300_K_per_cm3": 1.7e+20, "valence_top_at": "near k = (0.81, 0.14, −0.22)", "distance_to_the_next_valence_band_eV": 0.28}, "structure": {"cell": {"a": 14.429, "b": 3.818, "c": 6.686, "beta": 116.04}, "sites": [["Mg", "2a", 0, 0, 0], ["As", "4i", 0.2552, 0, 0.2731], ["Se", "4i", 0.1313, 0, 0.4638], ["Se", "4i", 0.3745, 0, 0.0307]], "relaxed_in": "r²SCAN", "starting_structure": "a calculated one from the Alexandria database"}, "ground_state": {"method": "r²SCAN", "program": "dft", "energy_above_hull_meV_per_atom": 109, "magnetic_order": "none"}, "notes_on_the_results": {"notes": ["The valence band comes within 0.02 eV of its top at a point near k = (0.07, 0.01, −0.4) too.", "The remaining notes are on the crystal's structure and ground state.", "At its size, the gap in r²SCAN is typically 20 to 40% too narrow, by our tests, and can be under half the real one."]}, "run_times": {"this_property": ["r²SCAN single point with band energies, 2 runs (7 atoms, 60 k-points): 7 s (bands at 1 k-point) and 16 s (bands at 112 k-points) on 4 vCPUs (AMD EPYC).", "r²SCAN single point with band energies, 4 runs (7 atoms, 60 k-points): from 6 s (bands at 288 k-points) to 9 s (bands at 320 k-points) on 16 vCPUs (AMD EPYC), summing to 31 s.", "BoltzTraP2, band interpolation and Boltzmann transport (7 atoms, 3 bands, 620 irreducible k-points): 6 s on 4 vCPUs (AMD EPYC).", "Together these used 10 vCPU-minutes."]}}